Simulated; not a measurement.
{"series": "on several surfaces: Sn(NMe₂)₄ dissociates at its bond to NMe₂", "what_changes": "the surface", "about": "These values are gathered from the members' own records, and the series may have further members that aren't given here. A pair of members is compared in the methods that have both. The methods disagree on it if two put it in opposite orders, each by more than any stated margin, and it's otherwise too close to tell if one is within that margin. Signs are counted likewise. A percentage is null where the mean size is within the margin. Agreement between methods doesn't show that they're right.", "quantities": [{"quantity": "the largest rise on the whole way from the reactants to the products, any desorption included, in eV", "methods_and_checks": [{"for": ["bare Ge(100), with buckled dimers (p(2×2))", "bare monoclinic HfO₂(-111)", "bare wurtzite ZnO(10-10)", "bare α-quartz SiO₂(0001), closed by siloxane bridges"], "about": "Plane-wave PAW DFT on slabs in the DFT code, with no zero-point terms. A learned potential proposed the structures, r²SCAN+rVV10 converged them, and any other method is a single point on those. This sort of step missed our check against measurements. Against 2 measured activation energies of water's and methanol's sticking on Si(001), with zero-point terms added, r²SCAN+rVV10 was off by 0.45 eV on average (123% of their mean size), and too low in each. On the same structures the error was 0.27 eV (74%) in HSE06-D3(BJ), 0.33 eV (92%) in rev-vdW-DF2, 0.15 eV (40%) in RPBE. An apparent activation energy of sticking is only a rough measure of the saddle's energy from the gas. No precursor was checked. RPBE has no dispersion term, so can put a state that dispersion binds, as it does a large adsorbed molecule, far too high. The methods' agreement is therefore also counted without it."}, {"for": ["bare TiN(100)", "bare cubic TaN(100), distorted"], "about": "Plane-wave PAW DFT on slabs in the DFT code, with no zero-point terms. A learned potential proposed the structures, r²SCAN+rVV10 converged them, and any other method is a single point on those. This sort of step missed our check against measurements. Against 10 barriers from the gas to the dissociation of H₂, CH₄ and NH₃ on elemental metals, derived from experiments, r²SCAN+rVV10 was off by 0.34 eV on average (55% of their mean size), and too low in 9. Of 24 differences over 0.3 eV between those cases, r²SCAN+rVV10 had the right sign in 24, and was off by 0.26 eV (35%) on average. Most of the references are for a rigid face, where ours relaxes. That of H₂ on Ru is on the way in from the gas, where ours is a later saddle. No precursor was checked. RPBE has no dispersion term, so can put a state that dispersion binds, as it does a large adsorbed molecule, far too high. The methods' agreement is therefore also counted without it."}], "members": [{"member": "bare Ge(100), with buckled dimers (p(2×2))", "note": "No saddle was found. Its own record lists a doubt.", "r²SCAN+rVV10": 0.0}, {"member": "bare TiN(100)", "note": "No saddle was found. Its own record lists a doubt.", "r²SCAN+rVV10": 0.0}, {"member": "bare cubic TaN(100), distorted", "note": "No saddle was found. Its own record lists a doubt.", "r²SCAN+rVV10": 0.0}, {"member": "bare monoclinic HfO₂(-111)", "note": "Only a later part of the step has a saddle."}, {"member": "bare wurtzite ZnO(10-10)", "note": "Its value was withheld."}, {"member": "bare α-quartz SiO₂(0001), closed by siloxane bridges", "note": "Its own record lists a doubt.", "r²SCAN+rVV10": 3.42, "HSE06-D3(BJ)": 3.37, "rev-vdW-DF2": 3.3, "RPBE": 4.7, "ωB97M-V": 3.3}]}, {"quantity": "the reaction energy, in eV", "methods_and_checks": [{"for": ["bare Ge(100), with buckled dimers (p(2×2))", "bare monoclinic HfO₂(-111)", "bare wurtzite ZnO(10-10)", "bare α-quartz SiO₂(0001), closed by siloxane bridges"], "about": "Plane-wave PAW DFT on slabs in the DFT code, with no zero-point terms. A learned potential proposed the structures, r²SCAN+rVV10 converged them, and any other method is a single point on those. This sort of step missed our check against measurements. Against 2 measured activation energies of water's and methanol's sticking on Si(001), with zero-point terms added, r²SCAN+rVV10 was off by 0.45 eV on average (123% of their mean size), and too low in each. On the same structures the error was 0.27 eV (74%) in HSE06-D3(BJ), 0.33 eV (92%) in rev-vdW-DF2, 0.15 eV (40%) in RPBE. An apparent activation energy of sticking is only a rough measure of the saddle's energy from the gas. No precursor was checked. RPBE has no dispersion term, so can put a state that dispersion binds, as it does a large adsorbed molecule, far too high. The methods' agreement is therefore also counted without it."}, {"for": ["bare TiN(100)", "bare cubic TaN(100), distorted"], "about": "Plane-wave PAW DFT on slabs in the DFT code, with no zero-point terms. A learned potential proposed the structures, r²SCAN+rVV10 converged them, and any other method is a single point on those. This sort of step missed our check against measurements. Against 10 barriers from the gas to the dissociation of H₂, CH₄ and NH₃ on elemental metals, derived from experiments, r²SCAN+rVV10 was off by 0.34 eV on average (55% of their mean size), and too low in 9. Of 24 differences over 0.3 eV between those cases, r²SCAN+rVV10 had the right sign in 24, and was off by 0.26 eV (35%) on average. Most of the references are for a rigid face, where ours relaxes. That of H₂ on Ru is on the way in from the gas, where ours is a later saddle. No precursor was checked. RPBE has no dispersion term, so can put a state that dispersion binds, as it does a large adsorbed molecule, far too high. The methods' agreement is therefore also counted without it."}], "members": [{"member": "bare Ge(100), with buckled dimers (p(2×2))", "note": "Its own record lists a doubt.", "r²SCAN+rVV10": -4.21, "HSE06-D3(BJ)": -4.27, "rev-vdW-DF2": -3.63, "RPBE": -1.53}, {"member": "bare TiN(100)", "note": "Its own record lists a doubt.", "r²SCAN+rVV10": -4.84, "rev-vdW-DF2": -4.29, "RPBE": -0.77}, {"member": "bare cubic TaN(100), distorted", "note": "Its own record lists a doubt.", "r²SCAN+rVV10": -6.38, "rev-vdW-DF2": -5.81, "RPBE": -2.84}, {"member": "bare monoclinic HfO₂(-111)", "note": "Its own record lists a doubt.", "r²SCAN+rVV10": -3.73, "HSE06-D3(BJ)": -3.83, "rev-vdW-DF2": -3.09, "RPBE": -0.28, "ωB97M-V": -3.84}, {"member": "bare wurtzite ZnO(10-10)", "note": "Its own record lists a doubt.", "r²SCAN+rVV10": -3.93, "HSE06-D3(BJ)": -3.73, "rev-vdW-DF2": -3.42, "RPBE": -0.91}, {"member": "bare α-quartz SiO₂(0001), closed by siloxane bridges", "note": "Its own record says why its value may be off, so it's left out here."}], "agreement": {"margin": 0.03, "all methods but RPBE": {"on_each_member's_sign": {"agree": 5, "disagree": 0}, "on_each_pair's_order": {"agree": 9, "disagree": 1}}, "all methods": {"on_each_member's_sign": {"agree": 5, "disagree": 0}, "on_each_pair's_order": {"agree": 7, "disagree": 3}}, "rev-vdW-DF2 against r²SCAN+rVV10": {"on_each_member's_sign": {"agree": 5, "disagree": 0}, "on_each_pair's_order": {"agree": 10, "disagree": 0}, "mean_difference": 0.57, "mean_absolute_difference_as_percent_of_the_mean_size": 12.3, "mean_absolute_difference_in_changes_between_members_as_percent_of_their_mean_size": 4.7}, "HSE06-D3(BJ) against r²SCAN+rVV10": {"on_each_member's_sign": {"agree": 3, "disagree": 0}, "on_each_pair's_order": {"agree": 2, "disagree": 1}, "mean_difference": 0.0133, "mean_absolute_difference_as_percent_of_the_mean_size": 3.0, "mean_absolute_difference_in_changes_between_members_as_percent_of_their_mean_size": 62.5}, "RPBE against r²SCAN+rVV10": {"on_each_member's_sign": {"agree": 5, "disagree": 0}, "on_each_pair's_order": {"agree": 8, "disagree": 2}, "mean_difference": 3.35, "mean_absolute_difference_as_percent_of_the_mean_size": 72.6, "mean_absolute_difference_in_changes_between_members_as_percent_of_their_mean_size": 53.1}}}, {"quantity": "the adsorption energy, in eV", "methods_and_checks": ["Plane-wave PAW DFT on slabs in the DFT code, with no zero-point terms. A learned potential proposed the structures, r²SCAN+rVV10 converged them, and any other method is a single point on those. This sort of step missed our check against measurements. Against 2 measured activation energies of water's and methanol's sticking on Si(001), with zero-point terms added, r²SCAN+rVV10 was off by 0.45 eV on average (123% of their mean size), and too low in each. On the same structures the error was 0.27 eV (74%) in HSE06-D3(BJ), 0.33 eV (92%) in rev-vdW-DF2, 0.15 eV (40%) in RPBE. An apparent activation energy of sticking is only a rough measure of the saddle's energy from the gas. No precursor was checked. RPBE has no dispersion term, so can put a state that dispersion binds, as it does a large adsorbed molecule, far too high. The methods' agreement is therefore also counted without it."], "members": [{"member": "bare monoclinic HfO₂(-111)", "note": "Its own record lists a doubt. Its path starts with one bond already parted, for which no saddle was located.", "r²SCAN+rVV10": -3.48, "HSE06-D3(BJ)": -3.51, "rev-vdW-DF2": -2.78, "RPBE": 0.24, "ωB97M-V": -3.61}, {"member": "bare wurtzite ZnO(10-10)", "note": "Its own record lists a doubt.", "r²SCAN+rVV10": -3.6, "HSE06-D3(BJ)": -3.51, "rev-vdW-DF2": -3.04, "RPBE": -0.58}, {"member": "bare α-quartz SiO₂(0001), closed by siloxane bridges", "note": "Its own record lists a doubt.", "r²SCAN+rVV10": -0.66, "HSE06-D3(BJ)": -0.77, "rev-vdW-DF2": -0.56, "RPBE": 0.7, "ωB97M-V": -0.76}], "agreement": {"margin": 0.03, "all methods but RPBE": {"on_each_member's_sign": {"agree": 3, "disagree": 0}, "on_each_pair's_order": {"agree": 2, "disagree": 0, "too_close_to_tell": 1}}, "all methods": {"on_each_member's_sign": {"agree": 1, "disagree": 2}, "on_each_pair's_order": {"agree": 2, "disagree": 0, "too_close_to_tell": 1}}, "HSE06-D3(BJ) against r²SCAN+rVV10": {"on_each_member's_sign": {"agree": 3, "disagree": 0}, "on_each_pair's_order": {"agree": 2, "disagree": 0, "too_close_to_tell": 1}, "mean_difference": -0.0167, "mean_absolute_difference_as_percent_of_the_mean_size": 3.0, "mean_absolute_difference_in_changes_between_members_as_percent_of_their_mean_size": 6.8}, "rev-vdW-DF2 against r²SCAN+rVV10": {"on_each_member's_sign": {"agree": 3, "disagree": 0}, "on_each_pair's_order": {"agree": 3, "disagree": 0}, "mean_difference": 0.453, "mean_absolute_difference_as_percent_of_the_mean_size": 17.6, "mean_absolute_difference_in_changes_between_members_as_percent_of_their_mean_size": 20.4}, "ωB97M-V against r²SCAN+rVV10": {"on_each_member's_sign": {"agree": 2, "disagree": 0}, "on_each_pair's_order": {"agree": 1, "disagree": 0}, "mean_difference": -0.115, "mean_absolute_difference_as_percent_of_the_mean_size": 5.6, "mean_absolute_difference_in_changes_between_members_as_percent_of_their_mean_size": 1.1}, "RPBE against r²SCAN+rVV10": {"on_each_member's_sign": {"agree": 1, "disagree": 2}, "on_each_pair's_order": {"agree": 3, "disagree": 0}, "mean_difference": 2.7, "mean_absolute_difference_as_percent_of_the_mean_size": 104.7, "mean_absolute_difference_in_changes_between_members_as_percent_of_their_mean_size": 80.3}}}]}